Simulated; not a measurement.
{"formula": "SrScBi2", "space_group": "R-3m", "property": "plasma frequency and Fermi velocity", "method": {"name": "r²SCAN+rVV10", "program": "The DFT code and BoltzTraP2 26.3.1", "known_error": "In our tests on 28 metals, its plasma frequencies missed the measured ones by 13% in the median and were mostly too high, most of all in the magnets Fe and FeSn, at 1.7 and 2.6 times the measured."}, "notes": ["BoltzTraP2 interpolated the bands from 169 irreducible k-points. The sums over the Fermi surface are at 300 K, without spin–orbit coupling. The plasma frequency is Drude's, unscreened. All electrons are taken to have one mean free path λ, which isn't calculated. Correlations that make electrons heavier are left out."], "values": {"plasma_frequency_eV": 3.28, "rms_fermi_velocity_1e5_m_per_s": 5.03, "resistivity_times_mean_free_path_1e-16_ohm_m2": 24.7, "lowest_plasma_frequency_eV": 2.64, "highest_plasma_frequency_eV": 3.56, "resistivity_times_mean_free_path_along_best_axis_1e-16_ohm_m2": 21.1, "resistivity_times_mean_free_path_along_worst_axis_1e-16_ohm_m2": 37.5}, "structure": {"cell": {"a": 4.449, "c": 22.616}, "sites": [["Sr", "3a", 0, 0, 0], ["Sc", "3b", 0, 0, 0.5], ["Bi", "6c", 0, 0, 0.2365]], "relaxed_in": "r²SCAN+rVV10", "starting_structure": "a calculated one from the Alexandria database"}, "ground_state": {"method": "r²SCAN+rVV10", "program": "dft", "energy_above_hull_meV_per_atom": 85, "magnetic_order": "none"}, "notes_on_the_results": {"notes": ["The plasma frequency is 3.56 eV in the ab plane and 2.64 along c, with a root mean square of 3.28. On their own k-mesh, these sums have 0.53 states per eV and atom at the Fermi level.", "The resistivity times λ is 21.1 × 10⁻¹⁶ Ω m² in the ab plane and 37.5 along c, with a harmonic mean of 24.7."]}, "run_times": {"this_property": ["r²SCAN+rVV10 single point with band energies, 2 runs (4 atoms, 392 k-points): 10 s (bands at 66 k-points) and 14 s (bands at 169 k-points) on 4 vCPUs (Intel Xeon).", "r²SCAN+rVV10 single point with band energies (4 atoms, 392 k-points, bands at 320 k-points): 7 s on 16 vCPUs (AMD EPYC).", "BoltzTraP2, band interpolation and Boltzmann transport, 2 runs (4 atoms, 3 bands): 6 s (66 irreducible k-points) and 6 s (169 irreducible k-points) on 4 vCPUs (Intel Xeon).", "Together these used 4.3 vCPU-minutes."]}}